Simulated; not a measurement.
{"what": "the Si 2p XPS line at a defect", "defect": "interstitial H", "place": "7.9 Å into the Si from interface 2, the lower (001) face of Si under Al₂O₃", "stack": "Al₂O₃ on Si(001)", "series": ["XPS lines: interstitial H in a stack of Al₂O₃ on Si(001), by its depth at interface 2, the lower (001) face of Si under Al₂O₃"], "model": "The clean cell has 255 atoms and is 10.9 × 10.9 Å in the plane. It repeats 17 Å of Si and 15 Å of amorphous Al₂O₃, with no vacuum. The cell is a periodic stack of 17 Å of Si(001), at its own r²SCAN lattice in the plane, and 15 Å of amorphous Al₂O₃, of about 3.2 g/cm³. The channel's two faces have 24 Si–O and 4 Si–H bonds, and 2 Si–Si between their own atoms. The film has just enough oxygen to close every shell. The learned potentials NEP89 and PET-MAD melted the film and cooled it over about 110 ps, with restraints that kept the faces' chosen bonds, the layers and a small dipole, and kept it from crystallising. It was chosen from several such quenches for a clean gap and a weak field in the channel, in r²SCAN. r²SCAN made and undid 12 defects in it, to let it settle, and relaxed its atoms and its period. A real interface has many local structures, and this is only one model. The disorder of so small a cell leaves a built-in field of about 0.7 V/nm in the film, in HSE06, which shifts its levels with depth.", "method": "XPS binding energies by ΔSCF in VASP 6.6.1, with plane waves to 420 eV and PAW potentials, in the screened hybrid HSE06, the meta-GGA r²SCAN and the GGA PBEsol, each self-consistent. A binding energy is the total energy with one core electron taken from one atom, less the ground state's, with the atoms held. The valence electrons relax about the hole. The hole is spherical and has no spin, and the other core electrons are frozen, so there are no multiplets, spin–orbit splittings, satellites or widths. The structures were relaxed beforehand in our DFT code's HSE06. The runs have the one k-point (¼, ¼, ¼). The electron leaves the cell, and the hole's periodic images are removed by this study's own solution of Komsa and Pasquarello's model, with the layers' calculated optical permittivities. That leaves a lone hole at its nearest interface, with the thick layer on each side going on for ever, and with any layer of under 8.5 Å between them as it is. No layer has free carriers. The defect has the lowest form that a search found near its site, from starts that were built by rule or proposed by learned potentials. It's named as it was built, and its bonds show what it became. Only a few of the added and near atoms have a hole. Most near ones were picked for a bond to an added atom or for the largest change of their potential in our DFT code, so they aren't typical. Each charge has the spin that a search for lower electronic states found in our DFT code, and keeps it with the hole. Of the charges that stayed at the defect, those given are up to three that HSE06 has lowest as the Fermi level crosses the gap of Si, with the one at its top, and the neutral one of a bare O vacancy. None under −4 was tried, and those over +4 only for some impurities and added protons. The defect's own images are removed by that model too, with static permittivities, and its cell is lined up with the clean stack at the far atoms. The PAW files are Al_GW, H, O and Si_GW. VASP's warning from BRMIX comes once, as a charged cell's run starts from neutral atoms' densities, and is harmless there. Where mixing didn't settle, a run went on by direct minimisation, and any error from FEXCP is that first try's.", "known_errors": "Against measurements, this study's HSE06 values (r²SCAN's at metals) were off on average by 0.32 eV (28.4%) in 55 shifts of atoms at interfaces or defects (with the right sign in 50 of the 51 of 0.3 eV or more), 0.33 eV (12.1%) in 16 shifts between layers (with the right sign in 16 of the 16 of 0.3 eV or more) and 0.42 eV (42% of a typical shift of 1 eV) in 38 lines counted from another element's or from a metal's Fermi level. Our marks are 25% with nine right signs in ten for each of the first two groups, and 0.5 eV for the third. By those, the first misses. Without GeO₂'s values, whose miss led us to change Ge's PAW file, the first group was 0.29 eV (26.6%) off, and the first misses. 49 more measured values have no calculated one. A measured peak's assignment to a bonding is itself often inferred, and some were measured on another shell, as Ga's and Ge's 3d. Of the shifts in the first two groups, Si's 36 were 0.20 eV (10.8%) off. As a test of the frozen core, HSE06's shifts between gas molecules were set against all-electron ΔSCF in PySCF: Si 2p was, on average over 5 shifts, 0.26 eV (12%) too large. In r²SCAN, a cell of twice the area moved six shifts in three clean stacks by up to 0.04 eV (4% of a shift of 1 eV), and a 4 × 4 mesh of k-points by up to 0.01. A shift between two layers includes this model's interface dipole. Its error can only be judged from the band offsets, which have the functional's own error too. In our DFT code's HSE06 its barrier for holes from Si into amorphous Al₂O₃, as a mean over its interfaces, is 0.44 eV (14%) under the median of 4 laboratories' measurements, which span 0.8 eV. Over this study's defects the size checks average 0.02, 0.03 and 0.07 eV at charges 0, ±1 and ±2 (about 9, 3 and 6% of the initial-state changes), though far-reaching forms have none. At ±3 and ±4, where few have one, the correction for the defect's images averages 0.4 eV (25%). No higher charge has one, so those are the least sure. ", "notes": ["No value is given where the hole pulls an empty level under the filled ones, and draws electrons into it, which sudden photoemission need not do. That is so in r²SCAN and PBEsol for Si43 in charge +1 and Si52 in charge +1."], "conventions": "A shift is positive where the binding energy is higher, and counts from a layer's mean line in the clean stack: Si 2p from that of the Si. A mean line is that of the layer's regular inner atoms, with their mean initial state and the mean screening of up to three of them. A shift's initial-state part is that of the core's Kohn–Sham level in the ground state, and its final-state part is the rest, which comes from how the hole is screened. Each binding energy is calculated as a difference from the same line in a gas, and put on an absolute scale by the measured Si 2p at 107.3 eV in SiH₄ (as given in Ozaki, arXiv:1607.05544, 2016). A shift uses no measured value. The valence edge of Si is its bulk's, at the layer's middle in the clean stack, in each functional's own bands, and a crystal's includes spin–orbit coupling. Its distance from this cell's last filled level is our DFT code's, with r²SCAN's for PBEsol. A measurement from the Fermi level is higher by that level's height over the edge. An IAO charge is an atom's charge in our DFT code's intrinsic atomic orbitals, in HSE06, without the hole. Atoms keep their numbers in the clean stack. A depth counts from the plane that divides two layers, which an interface's own atoms can lie on either side of. Interface 1 is the upper (001) face of Si under Al₂O₃. Interface 2 is the lower (001) face of Si under Al₂O₃. Added atoms follow the last. A change is an atom's binding energy with the defect, less its own in the clean stack. Places in Å count from the defect's centre, with z across the layers. A size check is what a cell of twice the area, relaxed again, would add to a line's initial-state part, going by the potential at that atom in our DFT code's HSE06. The values don't include it.", "mean_lines_of_the_clean_stack": [{"line": "Si 2p", "layer": "Si", "inner_atoms": 72, "of_which_a_hole_counts_in_the_mean": 1, "shift_eV": "the zero", "Si 2p binding energy from the valence edge of Si, eV": {"HSE06": 99.17, "r²SCAN": 99.29, "PBEsol": 99.62}, "standard_deviation_of_their_initial_state_shifts_in_PBEsol_eV": 0.08, "slope_of_the_layer's_initial_state_shifts_along_z_in_PBEsol_eV_per_nm": 0.03, "part of the line that is screening by the other layers, in the continuum model, eV": 0.02}], "the_same_atoms_in_the_clean_stack": [{"atom": "Si43", "place": "7.2 Å into the Si from interface 2", "bonds_angstrom": {"Si51": 2.349, "Si36": 2.353, "Si52": 2.363, "Si35": 2.365}, "iao_charge": 0.0, "Si 2p shift, eV": {"HSE06": 0.0, "r²SCAN": 0.0, "PBEsol": 0.0}, "parts_of_PBEsol's_shift_eV": {"initial_state": 0.0, "final_state": 0.0}}, {"atom": "Si49", "place": "8.6 Å into the Si from interface 2", "bonds_angstrom": {"Si57": 2.356, "Si46": 2.362, "Si41": 2.363, "Si62": 2.371}, "iao_charge": 0.0, "Si 2p shift, eV": {"HSE06": 0.04, "r²SCAN": 0.04, "PBEsol": 0.04}, "parts_of_PBEsol's_shift_eV": {"initial_state": 0.04, "final_state": 0.0}}, {"atom": "Si52", "place": "8.6 Å into the Si from interface 2", "bonds_angstrom": {"Si42": 2.351, "Si57": 2.356, "Si60": 2.362, "Si43": 2.363}, "iao_charge": 0.0, "Si 2p shift, eV": {"HSE06": 0.01, "r²SCAN": 0.01, "PBEsol": 0.0}, "parts_of_PBEsol's_shift_eV": {"initial_state": 0.0, "final_state": 0.0}}], "with_the_defect": [{"charge": "+1", "net_spin_moment_mu_B": 0, "Fermi levels at which our DFT code's HSE06 has it lowest of the charges that stayed at the defect, in eV over the valence edge of Si where that layer comes nearest, in a gap of 1.13 eV": [0.0, 0.76], "place": "7.8 Å into the Si from interface 2", "new_bonds_angstrom": {"Si43–H256": 1.59, "Si52–H256": 1.59}, "broken_bonds_angstrom": {"Si43–Si52": 3.17}, "atoms_with_a_hole": [{"atom": "Si43", "which": "bonded to the added H", "place": "7.0 Å into the Si from interface 2", "bonds_angstrom": {"H256": 1.588, "Si51": 2.327, "Si36": 2.335, "Si35": 2.345}, "iao_charge": 0.23, "Si 2p shift, eV": {"HSE06": 1.13}, "change_eV": {"HSE06": 1.13}, "size_check_eV": -0.04}, {"atom": "Si49", "which": "4.1 Å from the defect's centre", "place": "8.6 Å into the Si from interface 2", "bonds_angstrom": {"Si57": 2.355, "Si41": 2.357, "Si46": 2.365, "Si62": 2.372}, "iao_charge": 0.01, "Si 2p shift, eV": {"HSE06": 0.42, "r²SCAN": 0.4, "PBEsol": 0.35}, "parts_of_PBEsol's_shift_eV": {"initial_state": 0.36, "final_state": -0.01}, "change_eV": {"HSE06": 0.38, "r²SCAN": 0.36, "PBEsol": 0.31}, "parts_of_PBEsol's_change_eV": {"initial_state": 0.32, "final_state": -0.01}, "size_check_eV": -0.03}, {"atom": "Si52", "which": "bonded to the added H", "place": "8.4 Å into the Si from interface 1", "bonds_angstrom": {"H256": 1.59, "Si42": 2.331, "Si57": 2.335, "Si60": 2.342}, "iao_charge": 0.23, "Si 2p shift, eV": {"HSE06": 1.14}, "change_eV": {"HSE06": 1.13}, "size_check_eV": -0.04}], "near_atoms_angstrom": {"H256": [0.0, 0.0, 0.0], "Si43": [-1.01, 0.91, -0.82], "Si52": [0.83, -0.93, 0.99], "Si36": [0.59, 2.12, -2.01], "Si42": [2.01, -2.13, -0.62], "Si60": [2.03, 0.67, 2.2], "Si35": [-2.23, -0.7, -2.02], "Si51": [-2.17, 2.08, 0.82], "Si57": [-0.8, -2.12, 2.16], "Si28": [1.91, 0.66, -3.27], "Si39": [3.31, -0.71, -1.98], "Si55": [3.32, 2.02, 0.75], "Si25": [-0.8, -2.04, -3.3], "Si44": [1.94, 3.41, -0.58], "Si34": [0.58, -3.42, -1.96], "Si68": [0.59, 2.0, 3.51], "Si59": [-0.76, 3.39, 2.17], "Si49": [-2.15, -3.44, 0.74]}, "PBEsol's initial-state changes of the near atoms' lines, with no hole, eV": {"Si43 2p": 0.95, "Si52 2p": 0.94, "Si36 2p": 0.38, "Si42 2p": 0.36, "Si60 2p": 0.38, "Si35 2p": 0.38, "Si51 2p": 0.37, "Si57 2p": 0.39, "Si28 2p": 0.34, "Si39 2p": 0.33, "Si55 2p": 0.32, "Si25 2p": 0.33, "Si44 2p": 0.32, "Si34 2p": 0.32, "Si68 2p": 0.32, "Si59 2p": 0.32}}, {"charge": "−1", "net_spin_moment_mu_B": 0, "Fermi levels at which our DFT code's HSE06 has it lowest of the charges that stayed at the defect, in eV over the valence edge of Si where that layer comes nearest, in a gap of 1.13 eV": [0.77, 1.13], "place": "7.4 Å into the Si from interface 2", "new_bonds_angstrom": {"Si49–H256": 1.67}, "atoms_with_a_hole": [{"atom": "Si43", "which": "5.8 Å from the defect's centre", "place": "7.2 Å into the Si from interface 2", "bonds_angstrom": {"Si51": 2.349, "Si36": 2.355, "Si35": 2.363, "Si52": 2.364}, "iao_charge": 0.0, "Si 2p shift, eV": {"HSE06": -0.28, "r²SCAN": -0.26, "PBEsol": -0.22}, "parts_of_PBEsol's_shift_eV": {"initial_state": -0.22, "final_state": 0.0}, "change_eV": {"HSE06": -0.28, "r²SCAN": -0.27, "PBEsol": -0.22}, "parts_of_PBEsol's_change_eV": {"initial_state": -0.22, "final_state": 0.0}, "size_check_eV": -0.01}, {"atom": "Si49", "which": "bonded to the added H", "place": "8.4 Å into the Si from interface 2", "bonds_angstrom": {"H256": 1.672, "Si41": 2.347, "Si46": 2.347, "Si62": 2.356, "Si57": 2.533}, "iao_charge": 0.08, "Si 2p shift, eV": {"HSE06": -0.45, "r²SCAN": -0.45, "PBEsol": -0.4}, "parts_of_PBEsol's_shift_eV": {"initial_state": -0.4, "final_state": 0.0}, "change_eV": {"HSE06": -0.49, "r²SCAN": -0.48, "PBEsol": -0.43}, "parts_of_PBEsol's_change_eV": {"initial_state": -0.44, "final_state": 0.01}, "size_check_eV": -0.01}, {"atom": "Si52", "which": "5.6 Å from the defect's centre", "place": "8.6 Å into the Si from interface 1", "bonds_angstrom": {"Si42": 2.353, "Si43": 2.364, "Si60": 2.364, "Si57": 2.372}, "iao_charge": 0.0, "Si 2p shift, eV": {"HSE06": -0.35, "r²SCAN": -0.33, "PBEsol": -0.28}, "parts_of_PBEsol's_shift_eV": {"initial_state": -0.26, "final_state": -0.02}, "change_eV": {"HSE06": -0.35, "r²SCAN": -0.33, "PBEsol": -0.29}, "parts_of_PBEsol's_change_eV": {"initial_state": -0.26, "final_state": -0.03}, "size_check_eV": -0.01}], "near_atoms_angstrom": {"H256": [0.0, 0.0, 0.0], "Si49": [0.95, 0.95, 0.99], "Si38": [-1.57, 1.2, -1.49], "Si33": [1.21, -1.57, -1.51], "Si54": [-1.52, -1.56, 1.22], "Si41": [2.61, -0.24, -0.18], "Si46": [-0.23, 2.61, -0.17], "Si62": [-0.22, -0.23, 2.66], "Si30": [-0.19, -0.19, -2.77], "Si45": [-2.9, -0.18, -0.12], "Si48": [-0.15, -2.92, -0.13], "Si57": [2.42, 2.41, 2.45], "Si34": [3.92, 1.17, -1.52], "Si35": [1.15, 3.94, -1.52], "Si56": [-1.56, 3.91, 1.23], "Si50": [3.91, -1.57, 1.23], "Si70": [-1.59, 1.15, 3.97], "Si52": [3.86, 3.84, 1.22], "Si43": [2.53, 5.26, -0.13]}, "PBEsol's initial-state changes of the near atoms' lines, with no hole, eV": {"Si49 2p": -0.44, "Si38 2p": -0.36, "Si33 2p": -0.36, "Si54 2p": -0.32, "Si41 2p": -0.47, "Si46 2p": -0.47, "Si62 2p": -0.46, "Si30 2p": -0.27, "Si45 2p": -0.28, "Si48 2p": -0.28, "Si57 2p": -0.52, "Si34 2p": -0.26, "Si35 2p": -0.27, "Si56 2p": -0.28, "Si50 2p": -0.28, "Si70 2p": -0.28}}], "agreement_of_the_functionals_on_the_changes": {"margin": 0.1, "all methods": {"on_each_atom's_sign": {"agree": 4, "disagree": 0}, "on_each_pair's_order": {"agree": 5, "disagree": 0, "too_close_to_tell": 1}}, "r²SCAN against HSE06": {"on_each_atom's_sign": {"agree": 4, "disagree": 0}, "on_each_pair's_order": {"agree": 5, "disagree": 0, "too_close_to_tell": 1}, "mean_difference": 0.005, "mean_absolute_difference_as_percent_of_the_mean_size": 4.0, "mean_absolute_difference_in_changes_between_atoms_as_percent_of_their_mean_size": 4.5}, "PBEsol against HSE06": {"on_each_atom's_sign": {"agree": 4, "disagree": 0}, "on_each_pair's_order": {"agree": 5, "disagree": 0, "too_close_to_tell": 1}, "mean_difference": 0.0275, "mean_absolute_difference_as_percent_of_the_mean_size": 16.7, "mean_absolute_difference_in_changes_between_atoms_as_percent_of_their_mean_size": 14.6}}, "median minutes for one hole on 32 CPUs, with each functional starting from the last one's orbitals": {"PBEsol": 3.0, "r²SCAN": 3.9, "HSE06": 17.9}, "run_times": ["single points of the ground state in VASP, in PBEsol, then r²SCAN, then HSE06, 3 runs (255 to 256 atoms): 1,375 to 2,198 s each on 32 vCPUs (AMD EPYC, Intel Xeon).", "single points with a core hole in VASP, in PBEsol, then r²SCAN, then HSE06, 9 runs (255 to 256 atoms): 1,200 to 1,907 s each on 32 vCPUs (AMD EPYC, Intel Xeon)."]}